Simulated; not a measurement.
{"formula": "Ta7Te12", "space_group": "C2/m", "property": "electric field gradients and quadrupole couplings", "method": {"name": "r²SCAN+rVV10", "program": "dft", "known_error": "In our tests on 74 crystals, none a known magnet or with a U, 83 quadrupole couplings lay typically 10% from the measured ones, but small ones can be far off, and in four salts with nearly degenerate d orbitals Fe's Mössbauer splittings were mostly 1.6 to 3 times too large."}, "notes": ["The gradients are for atoms at rest. Vzz is the tensor's principal value of largest size. A coupling is the size of eQVzz/h, for the isotope's tabulated quadrupole moment Q (Stone, IAEA, INDC(NDS)-0833, 2021). A site's number counts its element's sites in the structure's order.", "Spin–orbit coupling is left out, which can move the gradients at and beside Ta and Te. In our tests it moved some heavy elements' by next to nothing, and Bi's in Bi₂Se₃ by over half.", "The gradients are those of the magnetic state, whose order, uneven filling of the orbitals or slight distortion can give a site a gradient or an asymmetry that the structure's symmetry forbids. Where it makes a site's atoms differ, the largest is given. An NQR line leaves out the hyperfine field of that order, which would split it.", "The remaining notes are on the crystal's structure and ground state.", "The magnetic orders were compared without spin–orbit coupling, which is strong on Ta, and can change which is lowest.", "r²SCAN+rVV10 can give a metal moments that are too large, or that the real one lacks, and can choose the wrong order."], "caution": "Some of these results are doubtful; see the notes after them.", "values": {"sites": {"Ta1": {"Vzz_1e21_V_per_m2": -5.02, "asymmetry": 0.02, "Vzz_axis": "at 52° to its shortest bond (to Te)", "isotope": "181Ta", "quadrupole_coupling_size_MHz": 385, "highest_NQR_line_MHz": 82.5}, "Ta2": {"Vzz_1e21_V_per_m2": -16.9, "asymmetry": 0.0, "Vzz_axis": "at 49° to its shortest bond (to Te)", "isotope": "181Ta", "quadrupole_coupling_size_MHz": 1298, "highest_NQR_line_MHz": 278}, "Ta3": {"Vzz_1e21_V_per_m2": -13.5, "asymmetry": 0.0, "Vzz_axis": "at 49° to its shortest bond (to Te)", "isotope": "181Ta", "quadrupole_coupling_size_MHz": 1037, "highest_NQR_line_MHz": 222}, "Te1": {"Vzz_1e21_V_per_m2": -10.9, "asymmetry": 0.1}, "Te2": {"Vzz_1e21_V_per_m2": 3.75, "asymmetry": 0.1}, "Te3": {"Vzz_1e21_V_per_m2": 3.8, "asymmetry": 0.11}, "Te4": {"Vzz_1e21_V_per_m2": -11.2, "asymmetry": 0.09}}}, "structure": {"cell": {"a": 6.393, "b": 11.073, "c": 14.142, "beta": 98.66}, "sites": [["Ta", "2a", 0, 0, 0], ["Ta", "4i", 0.0826, 0, 0.2481], ["Ta", "8j", 0.0835, 0.3333, 0.2503], ["Te", "4i", 0.2052, 0, 0.6213], ["Te", "4i", 0.3003, 0, 0.8795], ["Te", "8j", 0.2105, 0.1702, 0.1205], ["Te", "8j", 0.208, 0.3343, 0.6213]], "relaxed_in": "r²SCAN+rVV10", "starting_structure": "a guess, made by putting other elements into another crystal's structure, and relaxing or resizing it with learned potentials"}, "ground_state": {"method": "r²SCAN+rVV10", "program": "dft", "energy_above_hull_meV_per_atom": 66, "magnetic_order": "ferromagnetic", "kind_of_order_is_decided_in_this_method": false}, "notes_on_the_results": {"notes": ["By Löwdin's projections, Ta1's d orbitals hold 4.20 electrons, and dxy + dx²−y² − (dxz + dyz)/2 − dz² is −0.02, with z along the axis of Vzz; Ta2's d orbitals hold 4.17 electrons, and dxy + dx²−y² − (dxz + dyz)/2 − dz² is −0.13, with z along the axis of Vzz; Ta3's d orbitals hold 4.20 electrons, and dxy + dx²−y² − (dxz + dyz)/2 − dz² is −0.06, with z along the axis of Vzz. These counts move charge from anions to cations, so they compare only between sites with like neighbours, and to about 0.03 electron. A positive imbalance makes Vzz more positive, but uneven p orbitals, which aren't counted, often outweigh it.", "At Te1, Te2, Te3 and Te4, a coarser mesh of k-points may change the gradient by up to a quarter, or by 0.04 × 10²¹ V/m² where it is small.", "The remaining notes are on the crystal's structure and ground state.", "The magnetic order is undecided, since the lowest states are too close to rank with confidence."]}, "run_times": {"this_property": ["r²SCAN+rVV10 single point with electric field gradients, 2 runs (19 atoms, spin-polarised): 2.1 min (192 k-points) and 3.5 min (400 k-points) on 16 vCPUs (AMD EPYC).", "r²SCAN+rVV10 single point (19 atoms, 256 k-points, spin-polarised): 2.7 min on 16 vCPUs (AMD EPYC).", "Together these used 2.2 vCPU-hours."]}}